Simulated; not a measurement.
{"formula": "Ca3B2N4", "space_group": "Pnnm", "property": "electric field gradients and quadrupole couplings", "method": {"name": "r²SCAN", "program": "dft", "known_error": "In our tests on 74 crystals, 83 quadrupole couplings of various elements lay typically 10% from the measured ones, and within 25% four times in five, though small ones can be far off."}, "notes": ["The gradients are for atoms at rest. Vzz is the tensor's principal value of largest size. A coupling is the size of eQVzz/h, for the isotope's tabulated quadrupole moment Q (Stone, IAEA, INDC(NDS)-0833, 2021). A site's number counts its element's sites in the structure's order.", "The remaining notes are on the crystal's structure and ground state.", "The gap in r²SCAN is typically 20 to 30% too narrow, by our tests."], "values": {"sites": {"Ca1": {"Vzz_1e21_V_per_m2": 2.95, "asymmetry": 0.15, "isotope": "43Ca", "quadrupole_coupling_size_MHz": 2.91, "highest_NQR_line_MHz": 0.622}, "Ca2": {"Vzz_1e21_V_per_m2": -5.93, "asymmetry": 0.36, "isotope": "43Ca", "quadrupole_coupling_size_MHz": 5.85, "highest_NQR_line_MHz": 1.24}, "Ca3": {"Vzz_1e21_V_per_m2": -2.86, "asymmetry": 0.47, "isotope": "43Ca", "quadrupole_coupling_size_MHz": 2.82, "highest_NQR_line_MHz": 0.59}, "Ca4": {"Vzz_1e21_V_per_m2": 1.27, "asymmetry": 0.15, "isotope": "43Ca", "quadrupole_coupling_size_MHz": 1.25, "highest_NQR_line_MHz": 0.267}, "Ca5": {"Vzz_1e21_V_per_m2": -2.48, "asymmetry": 0.8, "isotope": "43Ca", "quadrupole_coupling_size_MHz": 2.45, "highest_NQR_line_MHz": 0.489}, "B1": {"Vzz_1e21_V_per_m2": -3.67, "asymmetry": 0.02, "Vzz_axis": "along a (towards a neighbouring N)", "isotope": "11B", "quadrupole_coupling_size_MHz": 3.6, "highest_NQR_line_MHz": 1.8}, "B2": {"Vzz_1e21_V_per_m2": -3.67, "asymmetry": 0.02, "Vzz_axis": "towards a neighbouring N", "isotope": "11B", "quadrupole_coupling_size_MHz": 3.61, "highest_NQR_line_MHz": 1.8}, "N1": {"Vzz_1e21_V_per_m2": -1.52, "asymmetry": 0.03, "isotope": "14N", "quadrupole_coupling_size_MHz": 0.749, "highest_NQR_line_MHz": 0.568}, "N2": {"Vzz_1e21_V_per_m2": -1.19, "asymmetry": 0.64, "isotope": "14N", "quadrupole_coupling_size_MHz": 0.588, "highest_NQR_line_MHz": 0.535}, "N3": {"Vzz_1e21_V_per_m2": -1.37, "asymmetry": 0.55, "isotope": "14N", "quadrupole_coupling_size_MHz": 0.677, "highest_NQR_line_MHz": 0.602}, "N4": {"Vzz_1e21_V_per_m2": -1.39, "asymmetry": 0.3, "isotope": "14N", "quadrupole_coupling_size_MHz": 0.687, "highest_NQR_line_MHz": 0.566}}}, "structure": {"cell": {"a": 7.354, "b": 10.429, "c": 10.191}, "sites": [["Ca", "2a", 0, 0, 0], ["Ca", "2b", 0, 0, 0.5], ["Ca", "2c", 0, 0.5, 0], ["Ca", "4g", 0.2471, 0.2416, 0], ["Ca", "8h", 0.0096, 0.7394, 0.2536], ["B", "4g", 0.259, 0.7399, 0], ["B", "8h", 0.238, 0.0043, 0.2553], ["N", "4g", 0.0773, 0.7457, 0], ["N", "4g", 0.4392, 0.728, 0], ["N", "8h", 0.2067, 0.1031, 0.1762], ["N", "8h", 0.2337, 0.4082, 0.1602]], "relaxed_in": "r²SCAN", "starting_structure": "a calculated one from the Alexandria database"}, "ground_state": {"method": "r²SCAN", "program": "dft", "energy_above_hull_meV_per_atom": 0, "magnetic_order": "none"}, "notes_on_the_results": {"notes": ["By Löwdin's projections, B1's p orbital along the axis of Vzz holds 0.82 electrons, and the two across it 0.67 each on average; B2's p orbital along the axis of Vzz holds 0.82 electrons, and the two across it 0.67 each on average. These counts move charge from anions to cations, so they compare only between sites with like neighbours, and to about 0.03 electron. In our tests an imbalance of under 0.2 electron followed the gradient poorly."]}, "run_times": {"this_property": ["r²SCAN single point with electric field gradients (54 atoms, 54 k-points): 20 s on 16 vCPUs (AMD EPYC).", "r²SCAN single point (54 atoms, 54 k-points): 31 s on 16 vCPUs (AMD EPYC).", "Together these used 14 vCPU-minutes."]}}